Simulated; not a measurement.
{"formula": "CsMnF4·2H2O", "space_group": "C2/c", "property": "Bader charges", "method": {"name": "r²SCAN+U (U = 1.7 eV on Mn), with Bader's analysis of the density", "program": "our DFT code", "known_error": "In our tests on over 100 crystals, our DFT code's and VASP's mean charges of an element differed by 0.01 e in the median, and by about 0.3 e at most, in perchlorates, where our DFT code's match a calculation with all the electrons."}, "notes": ["A Bader charge is not an oxidation state: in a salt it's usually smaller, and in an alloy it also counts how the atoms share the space.", "Our own script averages the atoms' charges, and gives any maximum of the density on a bond between two like atoms of a non-metal or metalloid to those atoms.", "The remaining notes are on the crystal's structure and ground state.", "A measured crystal that otherwise matches it is reported with a distortion to a lower symmetry, which the calculated one lacks.", "In our tests on five chlorides and bromides, the gap in r²SCAN with a U was up to 1.5 eV too narrow. We have tested no fluoride, whose gap may be several eV too narrow.", "r²SCAN+U can choose the wrong magnetic order, or give one to a crystal that really has none."], "caution": "The crystal's structure or ground state is in some doubt; see the notes after the results.", "structure": {"cell": {"a": 11.971, "b": 6.576, "c": 9.31, "beta": 122.56}, "sites": [["Cs", "4e", 0, 0.2205, 0.25], ["Mn", "4c", 0.25, 0.25, 0], ["O", "8f", 0.1269, 0.3563, 0.7311], ["H", "8f", 0.0465, 0.2831, 0.6474], ["H", "8f", 0.1698, 0.405, 0.6728], ["F", "8f", 0.0968, 0.1675, 0.9885], ["F", "8f", 0.2326, 0.4899, 0.5644]], "relaxed_in": "r²SCAN+U (U = 1.7 eV on Mn)", "starting_structure": "a measured one from the Crystallography Open Database"}, "values": {"mean_charges_e": {"Cs": 0.94, "Mn": 2.03, "O": -1.29, "H": 0.65, "F": -0.74}, "mean_basin_volumes_Å3": {"Cs": 35.6, "Mn": 7.8, "O": 18.5, "H": 1.6, "F": 16.2}}, "ground_state": {"method": "r²SCAN+U", "program": "our DFT code", "energy_above_hull_meV_per_atom": 0, "magnetic_order": "ferromagnetic", "kind_of_order_is_decided_in_this_method": false}, "notes_on_the_results": {"notes": ["The remaining notes are on the crystal's structure and ground state.", "The crystal's relaxation began in space group C2 with 24 atoms in the primitive cell, and ended within 0.03 Å of the higher symmetry of space group C2/c.", "The magnetic order is undecided, since the lowest states are too close to rank with confidence.", "The gap depends on the order: in r²SCAN+U and on the same k-points, another state, with opposed spins and no net moment, has a gap that is 0.08 eV wider."]}, "run_times": {"this_property": ["Our DFT code, r²SCAN+U single point with Bader charges (24 atoms, 144 k-points, spin-polarised): 41 s on 16 vCPUs (AMD EPYC)."]}}